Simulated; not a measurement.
{"material": "amorphous Sb₂₄Ge₈S₆₈", "nominal_atomic_percent": {"Ge": 8.0, "S": 68.0, "Sb": 24.0}, "how_its_cells_were_made": "A learned potential (a NEP) cooled 6 melts of about 100 atoms (starting temperature 1200 K) at 0.7 K/ps, under 0.3 GPa, and another, PET-MAD, annealed them. VASP, in r²SCAN+rVV10 without spin, then relaxed each glass's atoms and volume at 0 K. The melts were cooled under a load, which was chosen to bring six trial glasses near their measured densities. So fast a quench leaves more disorder than a real glass has, and the composition may really crystallise or unmix.", "cell": "Number 4 of 6. One cell's values scatter about the glass's.", "atoms_in_the_cell": {"Ge": 8, "S": 68, "Sb": 24}, "structure": {"method": "A learned potential's quench, last relaxed in r²SCAN+rVV10 by our DFT code.", "cubic_cell_side_angstrom": 13.869, "positions_angstrom": {"Ge": [[2.68, 6.5, 10.5], [7.2, 12.98, 8.53], [5.36, 10.17, 9.52], [12.85, 11.94, 0.64], [11.65, 5.96, 1.65], [4.63, 2.9, 3.68], [1.12, 0.54, 6.64], [4.49, 2.29, 7.09]], "S": [[8.99, 9.9, 0.89], [8.23, 12.48, 4.78], [5.89, 9.1, 11.46], [13.0, 0.53, 3.53], [11.03, 10.8, 7.9], [3.68, 12.09, 1.72], [9.69, 4.93, 1.47], [0.87, 5.24, 11.08], [2.85, 1.02, 8.11], [3.8, 3.78, 5.59], [9.02, 1.89, 13.44], [2.97, 9.77, 13.33], [6.39, 3.65, 13.83], [0.66, 2.84, 1.91], [11.74, 8.09, 2.07], [12.01, 4.85, 7.13], [6.97, 13.81, 2.07], [10.41, 2.74, 4.76], [6.77, 6.09, 9.99], [6.17, 0.34, 0.22], [11.6, 13.53, 4.77], [4.8, 9.19, 7.57], [6.86, 2.98, 3.59], [4.0, 4.55, 2.27], [10.41, 5.21, 10.36], [10.74, 2.59, 12.63], [11.05, 13.23, 0.38], [8.5, 3.93, 7.37], [5.46, 12.99, 7.1], [6.8, 9.18, 3.91], [12.19, 8.29, 10.0], [1.65, 7.21, 5.73], [0.97, 10.36, 7.91], [0.34, 2.56, 6.1], [3.83, 11.7, 9.97], [0.31, 0.24, 11.01], [13.03, 10.17, 13.17], [6.29, 7.05, 1.33], [12.87, 11.13, 2.68], [4.02, 5.94, 12.15], [12.46, 5.69, 13.44], [13.48, 1.88, 10.06], [6.97, 0.35, 10.36], [3.54, 1.09, 3.12], [5.05, 2.04, 0.17], [13.45, 13.31, 7.8], [3.06, 2.41, 11.19], [0.13, 0.96, 13.02], [5.91, 0.85, 6.09], [1.71, 12.9, 5.17], [0.27, 8.21, 4.64], [6.21, 10.87, 12.46], [10.72, 13.7, 10.68], [7.46, 10.85, 9.06], [1.22, 6.42, 1.28], [8.55, 6.8, 12.8], [9.95, 10.45, 11.51], [12.5, 5.05, 3.51], [5.39, 3.36, 8.79], [9.44, 7.43, 7.44], [8.97, 0.05, 7.58], [3.36, 8.8, 3.14], [7.07, 4.9, 4.3], [3.15, 6.02, 8.38], [7.6, 3.06, 12.34], [10.4, 9.75, 4.66], [2.19, 8.63, 10.32], [0.81, 13.29, 0.24]], "Sb": [[5.2, 6.49, 3.45], [1.67, 3.2, 9.36], [13.61, 11.55, 6.03], [8.95, 7.22, 10.24], [12.08, 10.76, 10.2], [11.7, 8.45, 7.56], [6.49, 5.32, 7.68], [10.33, 11.84, 3.28], [4.66, 9.84, 1.29], [10.19, 5.04, 12.78], [2.46, 8.44, 7.86], [9.38, 12.69, 12.44], [10.91, 8.78, 13.55], [1.06, 8.73, 2.23], [2.39, 4.17, 12.78], [9.1, 1.41, 9.64], [3.9, 11.91, 12.45], [11.81, 2.42, 6.77], [12.0, 2.6, 2.59], [5.05, 13.02, 3.5], [9.93, 5.27, 5.87], [8.23, 10.25, 5.71], [8.39, 8.0, 2.43], [1.21, 4.82, 3.16]]}}, "density": {"method": "The volume that VASP's r²SCAN+rVV10 gave after the learned potential's quench.", "known_error": "It was about 4% under the measured density in 32 chalcogenide glasses and films.", "g_per_cm3": 3.54}, "thermal_conductivity": {"method": "Calculated by the harmonic theory of Allen and Feldman, in r²SCAN+rVV10 without spin, by our plane-wave PAW DFT code. That relaxed the cell's atoms again at its volume, to 0.003 eV/Å, and found its force constants by perturbation theory, at 300 eV and Γ. They were interpolated to 4×4×4 wavevectors, with the long-ranged forces of the Born charges. A mode's diffusivity sums its couplings to the others by the heat flux, and we gave that sum's delta function a Gaussian's standard deviation of 0.55 meV, which is four spacings of the lower half of the modes. The modes have Bose–Einstein statistics, and the structure is frozen at every temperature. Anharmonicity, the long free paths of sound waves, any electrons' heat and a film's interfaces are left out.", "known_error": "It usually reads low, and it failed its check on changes. For about 35 chalcogenide glasses and films at room temperature, it gave a median of about 0.75 of the measured value, and 0.6 to 1.15 for eight in ten. Most bulk selenides read about 0.7, as did Ge₂Sb₂Te₅, the best-measured film, while one laboratory's films and two Te-rich glasses mostly read high. It followed the changes among bulk Ge–Ga–Se glasses, but among like tellurides it did worse than assuming none. Other temperatures are unchecked, and many such glasses soften or crystallise below 600 K.", "at_300_k_w_per_m_k": 0.199, "along_x_y_and_z_at_300_k_w_per_m_k": [0.164, 0.227, 0.205], "by_temperature_w_per_m_k": {"100 K": 0.162, "150 K": 0.181, "200 K": 0.19, "250 K": 0.196, "300 K": 0.199, "400 K": 0.202, "500 K": 0.203, "600 K": 0.204}}, "dielectric_response": {"method": "Perturbation theory in r²SCAN+rVV10 by our DFT code, on one shifted k-point, with the ions' part from the harmonic modes at Γ. One soft mode can dominate that part in a cell.", "known_error": "These weren't checked against measurements, and defect levels in a quenched cell's gap can inflate them. In 99 chalcogenide cells the electronic constant was a median 6% above that of a method in VASP, and the static one 9%.", "electronic_dielectric_constant": 7.1, "static_dielectric_constant": 15.0, "mean_born_charges_e": {"Ge": 2.73, "S": -1.44, "Sb": 3.18}}, "run_times": ["r²SCAN+rVV10 relaxation, perturbation theory with a field and Allen–Feldman sums in our DFT code (100 atoms): 631 s on 16 vCPUs (AMD EPYC)."]}